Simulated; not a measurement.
{"formula": "Na3MnCr2S6", "space_group": "C2/m", "property": "Bader charges", "method": {"name": "r²SCAN, with Bader's analysis of the density", "program": "our DFT code", "known_error": "In our tests on over 100 crystals, our DFT code's and VASP's mean charges of an element differed by 0.01 e in the median, and by about 0.3 e at most, in perchlorates, where our DFT code's match a calculation with all the electrons."}, "notes": ["Sites are numbered by element in the order of the structure's list, and are given only where an element's atoms differ by 0.05 e or more.", "A Bader charge is not an oxidation state: in a salt it's usually smaller, and in an alloy it also counts how the atoms share the space.", "Our own script averages the atoms' charges, and gives any maximum of the density on a bond between two like atoms of a non-metal or metalloid to those atoms.", "The remaining notes are on the crystal's structure and ground state.", "r²SCAN can choose the wrong magnetic order, or give one to a crystal that really has none."], "caution": "The crystal's structure or ground state is in some doubt; see the notes after the results.", "structure": {"cell": {"a": 6.291, "b": 10.663, "c": 6.827, "beta": 108.58}, "sites": [["Na", "2a", 0, 0, 0], ["Na", "4g", 0, 0.3352, 0], ["Mn", "2d", 0, 0.5, 0.5], ["Cr", "4h", 0, 0.1651, 0.5], ["S", "4i", 0.2215, 0, 0.7127], ["S", "8j", 0.2337, 0.334, 0.6965]], "relaxed_in": "r²SCAN", "starting_structure": "a calculated one from the Alexandria database"}, "values": {"mean_charges_e": {"Na": 0.85, "Mn": 1.37, "Cr": 1.43, "S": -1.13}, "charges_of_unlike_sites_e": {"S1": -1.19, "S2": -1.11}, "mean_basin_volumes_Å3": {"Na": 8.9, "Mn": 10.2, "Cr": 9.8, "S": 26.7}}, "ground_state": {"method": "r²SCAN", "program": "our DFT code", "energy_above_hull_meV_per_atom": 18, "magnetic_order": "ferromagnetic", "kind_of_order_is_decided_in_this_method": false}, "notes_on_the_results": {"notes": ["The remaining notes are on the crystal's structure and ground state.", "The magnetic order is undecided, since the lowest states are too close to rank with confidence.", "The gap depends on the order: in r²SCAN and on the same k-points, another state, with opposed spins and no net moment, has a gap that is 0.23 eV wider.", "Calculated moments can open a gap as narrow as this crystal's in one that is really a metal, as r²SCAN's do in TaSe₂, though a real gap may also be wider."]}, "run_times": {"this_property": ["Our DFT code, r²SCAN single point with Bader charges (12 atoms, 288 k-points, spin-polarised): 54 s on 16 vCPUs (Intel Xeon)."]}}